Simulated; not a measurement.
{"formula": "Mn2Pd3Cu2", "space_group": "C2/m", "property": "electric field gradients and quadrupole couplings", "method": {"name": "r²SCAN", "program": "our DFT code", "known_error": "In our tests on 74 crystals, none a known magnet or with a U, 83 quadrupole couplings lay typically 10% from the measured ones, but small ones can be far off, and in four salts with nearly degenerate d orbitals Fe's Mössbauer splittings were mostly 1.6 to 3 times too large."}, "notes": ["The gradients are for atoms at rest. Vzz is the tensor's principal value of largest size. A coupling is the size of eQVzz/h, for the isotope's tabulated quadrupole moment Q (Stone, IAEA, INDC(NDS)-0833, 2021). A site's number counts its element's sites in the structure's order.", "The gradients are those of the magnetic state, whose order, uneven filling of the orbitals or slight distortion can give a site a gradient or an asymmetry that the structure's symmetry forbids. Where it makes a site's atoms differ, the largest is given. An NQR line leaves out the hyperfine field of that order, which would split it.", "The remaining notes are on the crystal's structure and ground state.", "r²SCAN can give a metal moments that are too large, or that the real one lacks, and can choose the wrong order."], "caution": "Some of these results are doubtful; see the notes after them.", "structure": {"cell": {"a": 8.299, "b": 3.897, "c": 6.109, "beta": 99.7}, "sites": [["Mn", "4i", 0.2918, 0, 0.847], ["Pd", "2a", 0, 0, 0], ["Pd", "4i", 0.4177, 0, 0.2882], ["Cu", "4i", 0.1376, 0, 0.4339]], "relaxed_in": "r²SCAN", "starting_structure": "a calculated one from the Alexandria database"}, "values": {"sites": {"Mn": {"Vzz_1e21_V_per_m2": -1.42, "asymmetry": 0.89, "isotope": "55Mn", "quadrupole_coupling_size_MHz": 11.4, "highest_NQR_line_MHz": 3.06}, "Pd1": {"Vzz_1e21_V_per_m2": 5.41, "asymmetry": 0.8, "isotope": "105Pd", "quadrupole_coupling_size_MHz": 86.3, "highest_NQR_line_MHz": 23.6}, "Pd2": {"Vzz_1e21_V_per_m2": 2.35, "asymmetry": 0.69, "isotope": "105Pd", "quadrupole_coupling_size_MHz": 37.5, "highest_NQR_line_MHz": 10.4}, "Cu": {"Vzz_1e21_V_per_m2": -0.79, "asymmetry": 0.94, "Vzz_axis": "along its bonds to Cu and Pd", "isotope": "63Cu", "quadrupole_coupling_size_MHz": 4.2, "highest_NQR_line_MHz": 2.39}}}, "ground_state": {"method": "r²SCAN", "program": "our DFT code", "energy_above_hull_meV_per_atom": 48, "magnetic_order": "antiferromagnetic"}, "notes_on_the_results": {"notes": ["By Löwdin's projections, Cu's d orbitals hold 9.78 electrons, and dxy + dx²−y² − (dxz + dyz)/2 − dz² is −0.01, with z along the axis of Vzz. These counts move charge from anions to cations, so they compare only between sites with like neighbours, and to about 0.03 electron. A positive imbalance makes Vzz more positive, but uneven p orbitals, which aren't counted, often outweigh it.", "The gradient at Pd1 and Pd2 is what is left of large parts that cancel. In our repeats of gradients over 0.3 × 10²¹ V/m² that passed our other checks, our DFT code's and VASP's sizes differed by over a quarter at 3 of 36 sites of Pd and 12 of 55 of Pt.", "At Mn, Pd1 and Pd2, a coarser mesh of k-points may change the gradient by up to a quarter, or by 0.04 × 10²¹ V/m² where it is small.", "Where the asymmetry is near 1, Vzz's sign and axis say little."]}, "run_times": {"this_property": ["Our DFT code, r²SCAN single point with electric field gradients, 2 runs (14 atoms, spin-polarised): 53 s (432 k-points) and 64 s (960 k-points) on 16 vCPUs (AMD EPYC).", "Our DFT code, r²SCAN single point (14 atoms, 480 k-points, spin-polarised): 72 s on 16 vCPUs (Intel Xeon).", "Together these used 50 vCPU-minutes."]}}